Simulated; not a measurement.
{"formula": "CaC2", "space_group": "C2/m", "property": "infrared spectrum", "method": {"name": "r²SCAN, from the harmonic vibrations at Γ and the Born charges", "program": "dft", "known_error": "In our tests of r²SCAN on 200 measured infrared and Raman lines of 41 crystals, half of the frequencies were within 1.6% and nine in ten within 7%, soft ones worst, but no intensity was compared with a measurement."}, "notes": ["By symmetry, the optical modes are 6Ag + 3Bg, seen in Raman spectra alone; and 2Au + 4Bu, seen in infrared spectra alone.", "Only a few kinds of bond are examined in naming a mode's motion, so it may also stretch others.", "The lines are at their harmonic, transverse frequencies. Stability away from Γ wasn't calculated. Intensities are areas, averaged over directions and for a mole of the formula as it's written. A relative one has the largest as 100, and is null where symmetry forbids the line. Brackets give the direction of the field that is absorbed. Only the main shares of the kinetic energy are given.", "The remaining notes are on the crystal's structure and ground state.", "The gap in r²SCAN is typically 20 to 30% too narrow, by our tests."], "values": {"infrared_active_lines": 6, "strongest_line_cm-1": 252, "its_intensity_km_per_mol": 354, "total_intensity_km_per_mol": 1016, "highest_polar_longitudinal_frequency_cm-1": 417, "lines": [{"frequency_cm-1": 95, "symmetry": "Bg", "relative_intensity": null, "raman_active": true, "kinetic_energy": "Ca 65%, C 35%"}, {"frequency_cm-1": 171, "symmetry": "Ag", "relative_intensity": null, "raman_active": true, "kinetic_energy": "Ca 95%"}, {"frequency_cm-1": 204, "symmetry": "Ag", "relative_intensity": null, "raman_active": true, "kinetic_energy": "Ca 66%, C 34%"}, {"frequency_cm-1": 238, "symmetry": "Bg", "relative_intensity": null, "raman_active": true, "kinetic_energy": "C 70%, Ca 30%", "motion": "turns C₂ groups"}, {"frequency_cm-1": 238, "symmetry": "Au (∥ b)", "relative_intensity": 27, "raman_active": false, "kinetic_energy": "C 90%", "motion": "shifts C₂ groups"}, {"frequency_cm-1": 242, "symmetry": "Bu (⊥ b)", "relative_intensity": 13, "raman_active": false, "kinetic_energy": "C 95%", "motion": "shifts C₂ groups"}, {"frequency_cm-1": 252, "symmetry": "Bu (⊥ b)", "relative_intensity": 100, "raman_active": false, "kinetic_energy": "C 63%, Ca 37%", "motion": "shifts C₂ groups"}, {"frequency_cm-1": 264, "symmetry": "Au (∥ b)", "relative_intensity": 68, "raman_active": false, "kinetic_energy": "C 73%, Ca 27%", "motion": "shifts C₂ groups"}, {"frequency_cm-1": 272, "symmetry": "Bg", "relative_intensity": null, "raman_active": true, "kinetic_energy": "C 95%", "motion": "turns C₂ groups"}, {"frequency_cm-1": 298, "symmetry": "Bu (⊥ b)", "relative_intensity": 78, "raman_active": false, "kinetic_energy": "C 68%, Ca 32%", "motion": "shifts C₂ groups"}, {"frequency_cm-1": 315, "symmetry": "Ag", "relative_intensity": null, "raman_active": true, "kinetic_energy": "C 96%", "motion": "turns C₂ groups"}, {"frequency_cm-1": 332, "symmetry": "Bu (⊥ b)", "relative_intensity": 0, "raman_active": false, "kinetic_energy": "C 99%", "motion": "shifts C₂ groups"}, {"frequency_cm-1": 350, "symmetry": "Ag", "relative_intensity": null, "raman_active": true, "kinetic_energy": "C 66%, Ca 34%", "motion": "turns C₂ groups"}, {"frequency_cm-1": 1921, "symmetry": "Ag", "relative_intensity": null, "raman_active": true, "kinetic_energy": "C 100%", "motion": "stretches C–C"}, {"frequency_cm-1": 1931, "symmetry": "Ag", "relative_intensity": null, "raman_active": true, "kinetic_energy": "C 100%", "motion": "stretches C–C"}]}, "structure": {"cell": {"a": 7.172, "b": 3.824, "c": 7.393, "beta": 107.03}, "sites": [["Ca", "4i", 0.2033, 0, 0.2465], ["C", "4i", 0.0792, 0, 0.5641], ["C", "4i", 0.4516, 0, 0.058]], "relaxed_in": "r²SCAN", "starting_structure": "a calculated one from the Materials Project"}, "ground_state": {"method": "r²SCAN", "program": "dft", "energy_above_hull_meV_per_atom": 90, "magnetic_order": "none"}, "notes_on_the_results": {"notes": ["The Born charges, as means over directions and each element's atoms, are 2.28 for Ca and −1.14 for C."]}, "run_times": {"this_property": ["r²SCAN DFPT Γ-point phonons, permittivity and Born charges with their ground state (6 atoms, 100 k-points, further k-points of its own for the field's response): 15 s on 16 vCPUs (Intel Xeon)."]}}